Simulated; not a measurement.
{"material": "amorphous BaTiO₃ on 4H-SiC", "family": "amorphous insulators on GaN and silicon carbide", "design": {"channel": "4H-SiC", "host": "Ba", "guest": "Ti", "share": 0.5, "nitrogen": 0}, "what": "one cell of amorphous BaTiO₃", "formula": "Ba20Ti20O60", "method": "Quenched from the melt with the learned potential PET-MAD, which also gave the vibrations, and relaxed with its cell in r²SCAN (our DFT code). The gap with vibrations is from one snapshot, so its difference from the gap at rest is noisy. A gap is at Γ. It passes over one filled level for every 20 anions, and up to as many empty ones that are spread over fewer than ten atoms. The optical permittivity is from r²SCAN in VASP.", "check_against_measurements": {"summary": "Barriers for holes were compared with 18 photoemission values from three groups, mostly of simple oxides on GaN. A change of insulator within one group's values was 0.63 eV off, against 1.03 eV for predicting no change, but among the metal oxides alone it was hardly better than predicting no change. Barriers for electrons failed the same check (1.6 eV off, no better than no change), and oxynitrides, the interface's own dipole and the other properties are unchecked.", "properties": {"barrier for holes": {"bar": "missed, with an error in a change of 0.63 eV, where 0.5 was allowed and predicting no change gives 1.03", "least_change_taken_as_resolved": "0.65 eV"}}, "failed": {"barrier for electrons": "an error in a change of 1.63 eV, against a bar of 0.50 and 1.60 for predicting no change"}}, "known_limit": "Against 12 measured cases on GaN and SiC, ten of this method's conduction edges were within about 0.8 eV, as often high as low. MgO's was about 3 eV too low, and that of an oxide of Al and Ti 1.5 eV too high. So a change in the barrier for electrons between insulators was no better than predicting none.", "caveats": ["By our own rule, a cell is partly crystallised if its cations' strongest Bragg peak is over half a perfect crystal's. Glassy ones have 0.15 to 0.4 of it, and some lie between.", "The hybrid's gaps of these glasses can miss those of real films by about 2 eV either way. Silica's is 9.9 eV against a measured 8.9 (Afanas'ev and Stesmans, 2000), and MgO's barriers on GaN are 2.3 eV for holes and 0.1 for electrons, against a measured 1.2 and 2.8 (Supardan and colleagues, 2019)."], "quench_ps": 13.8, "partly_crystallised": false, "density_g_cm3": 4.444, "optical_permittivity_zz": 3.612, "gap_ev": {"r2scan": 3.188, "hse06": 4.334, "dielectric_dependent_pbe0": 5.338, "dielectric_dependent_pbe0_with_vibrations": 4.922}, "cations": {"Ba": {"anions_around": 6.5, "median_bond_angstrom": 2.752}, "Ti": {"anions_around": 4.9, "median_bond_angstrom": 1.885}}, "largest_force_left_ev_angstrom": 0.323, "structure_from_learned_potential": {"lattice_angstrom": [[12.267, 0.0, 0.0], [0.0, 12.267, 0.0], [0.0, 0.0, 12.267]], "sites_fractional": [["Ti", 0.0228, 0.6487, 0.0894], ["Ti", 0.1984, 0.6865, 0.8565], ["O", 0.1984, 0.9415, 0.5399], ["Ba", 0.0754, 0.771, 0.6255], ["Ba", 0.7977, 0.0885, 0.6563], ["O", 0.9218, 0.4123, 0.3329], ["Ti", 0.2208, 0.2173, 0.8898], ["Ba", 0.992, 0.4853, 0.7977], ["O", 0.4557, 0.5847, 0.0748], ["O", 0.3231, 0.6221, 0.8797], ["Ti", 0.1606, 0.8672, 0.1686], ["O", 0.2339, 0.2119, 0.0587], ["Ti", 0.7714, 0.0098, 0.369], ["Ba", 0.5642, 0.4199, 0.6052], ["O", 0.3516, 0.8189, 0.4033], ["O", 0.0683, 0.1915, 0.222], ["O", 0.8665, 0.8928, 0.3303], ["Ti", 0.8943, 0.5138, 0.2354], ["O", 0.5572, 0.8965, 0.1395], ["O", 0.0428, 0.5429, 0.1923], ["Ba", 0.3756, 0.0096, 0.0067], ["Ba", 0.5287, 0.6076, 0.8548], ["Ti", 0.379, 0.6188, 0.5121], ["O", 0.9289, 0.2589, 0.7724], ["O", 0.6731, 0.7672, 0.3844], ["O", 0.1488, 0.6153, 0.7397], ["O", 0.9659, 0.1925, 0.0241], ["O", 0.7026, 0.5506, 0.4867], ["Ba", 0.5412, 0.2739, 0.9424], ["O", 0.2815, 0.8489, 0.096], ["Ti", 0.7309, 0.9752, 0.921], ["O", 0.7802, 0.6144, 0.8901], ["Ba", 0.5825, 0.8296, 0.5846], ["O", 0.9961, 0.1399, 0.5868], ["Ba", 0.4321, 0.7462, 0.2119], ["Ba", 0.0711, 0.0714, 0.3952], ["Ti", 0.7895, 0.7587, 0.8188], ["Ti", 0.2035, 0.7659, 0.3766], ["O", 0.6693, 0.2452, 0.5706], ["Ba", 0.7568, 0.7919, 0.153], ["O", 0.1369, 0.0941, 0.9103], ["O", 0.795, 0.8332, 0.9533], ["Ti", 0.7906, 0.5059, 0.9966], ["Ti", 0.8687, 0.225, 0.9164], ["Ba", 0.8382, 0.2313, 0.1902], ["Ti", 0.5601, 0.4986, 0.1234], ["O", 0.2608, 0.4113, 0.2573], ["O", 0.7435, 0.2332, 0.9816], ["O", 0.1898, 0.2076, 0.7278], ["O", 0.8358, 0.0718, 0.8658], ["O", 0.1851, 0.8318, 0.8202], ["O", 0.1777, 0.9083, 0.3119], ["O", 0.7965, 0.4417, 0.1513], ["O", 0.4929, 0.6287, 0.4074], ["O", 0.628, 0.5973, 0.2254], ["O", 0.23, 0.6585, 0.4857], ["O", 0.8697, 0.4, 0.9395], ["Ti", 0.3244, 0.958, 0.4633], ["Ba", 0.8568, 0.3383, 0.5141], ["O", 0.3329, 0.0847, 0.3903], ["O", 0.4907, 0.4227, 0.7877], ["Ti", 0.7875, 0.6239, 0.5899], ["O", 0.0447, 0.7563, 0.407], ["O", 0.7115, 0.8936, 0.7781], ["O", 0.6696, 0.0623, 0.273], ["O", 0.8696, 0.5183, 0.6332], ["Ti", 0.9002, 0.76, 0.392], ["Ti", 0.6135, 0.0283, 0.1242], ["O", 0.8794, 0.6172, 0.0792], ["O", 0.7595, 0.0018, 0.0755], ["O", 0.5027, 0.126, 0.1195], ["O", 0.1028, 0.6257, 0.9677], ["O", 0.1127, 0.9989, 0.1125], ["O", 0.2105, 0.7058, 0.2487], ["O", 0.031, 0.7929, 0.1194], ["O", 0.359, 0.1703, 0.8678], ["O", 0.8573, 0.124, 0.3864], ["O", 0.9237, 0.7721, 0.7761], ["Ba", 0.5443, 0.1295, 0.4563], ["Ba", 0.1449, 0.4722, 0.3906], ["O", 0.6411, 0.478, 0.996], ["O", 0.5941, 0.0215, 0.948], ["O", 0.8531, 0.6439, 0.3098], ["O", 0.6977, 0.9921, 0.4944], ["Ba", 0.2872, 0.4435, 0.7291], ["O", 0.4397, 0.6669, 0.6329], ["Ba", 0.35, 0.2391, 0.2363], ["Ba", 0.2706, 0.0126, 0.7252], ["Ti", 0.1005, 0.1486, 0.0889], ["Ba", 0.2619, 0.4762, 0.0693], ["O", 0.7027, 0.6801, 0.6966], ["O", 0.866, 0.7429, 0.5355], ["O", 0.3659, 0.4753, 0.5301], ["O", 0.0621, 0.3639, 0.6079], ["Ba", 0.0096, 0.9258, 0.9285], ["O", 0.1852, 0.3622, 0.8943], ["O", 0.4972, 0.3724, 0.1451], ["Ti", 0.6369, 0.6311, 0.3713], ["Ti", 0.0514, 0.238, 0.6791], ["O", 0.4282, 0.9804, 0.568]]}, "structure_after_r2scan": {"lattice_angstrom": [[12.44, -0.143, -0.331], [-0.143, 10.932, -0.012], [-0.331, -0.012, 12.826]], "sites_fractional": [["Ti", 0.0121, 0.6513, 0.0697], ["Ti", 0.2028, 0.7099, 0.8602], ["O", 0.2107, 0.9687, 0.5173], ["Ba", 0.0665, 0.8028, 0.6318], ["Ba", 0.7854, 0.0982, 0.6722], ["O", 0.941, 0.3906, 0.3151], ["Ti", 0.2006, 0.2442, 0.8929], ["Ba", 0.9931, 0.5002, 0.8004], ["O", 0.4678, 0.4997, 0.1007], ["O", 0.3332, 0.6717, 0.9094], ["Ti", 0.1618, 0.8632, 0.1757], ["O", 0.2086, 0.2597, 0.0489], ["Ti", 0.7445, 0.989, 0.3784], ["Ba", 0.5803, 0.4607, 0.6314], ["O", 0.3533, 0.8149, 0.415], ["O", 0.1089, 0.1988, 0.2349], ["O", 0.8797, 0.9218, 0.3215], ["Ti", 0.9093, 0.501, 0.2224], ["O", 0.5277, 0.8432, 0.1178], ["O", 0.0464, 0.5304, 0.164], ["Ba", 0.3535, 0.9418, 0.9863], ["Ba", 0.5303, 0.6115, 0.9099], ["Ti", 0.3776, 0.6486, 0.5115], ["O", 0.9193, 0.2601, 0.7756], ["O", 0.7185, 0.7935, 0.3671], ["O", 0.1621, 0.6342, 0.7414], ["O", 0.951, 0.1613, 0.0582], ["O", 0.7325, 0.5593, 0.4795], ["Ba", 0.5375, 0.2489, 0.9226], ["O", 0.2678, 0.7963, 0.1135], ["Ti", 0.7041, 0.9641, 0.9011], ["O", 0.7781, 0.555, 0.8701], ["Ba", 0.5736, 0.8513, 0.6178], ["O", 0.0162, 0.0155, 0.7133], ["Ba", 0.4092, 0.6786, 0.2364], ["Ba", 0.049, 0.0767, 0.3988], ["Ti", 0.7802, 0.7276, 0.8133], ["Ti", 0.1932, 0.7856, 0.394], ["O", 0.6783, 0.2749, 0.5809], ["Ba", 0.7567, 0.7785, 0.1438], ["O", 0.0658, 0.1669, 0.8969], ["O", 0.7308, 0.7938, 0.941], ["Ti", 0.7928, 0.4557, 0.9853], ["Ti", 0.9016, 0.2309, 0.925], ["Ba", 0.7924, 0.2005, 0.1816], ["Ti", 0.5986, 0.4582, 0.1521], ["O", 0.3039, 0.4633, 0.2479], ["O", 0.7618, 0.2865, 0.9514], ["O", 0.1771, 0.2281, 0.7277], ["O", 0.8229, 0.0676, 0.8843], ["O", 0.1986, 0.8719, 0.834], ["O", 0.1916, 0.9332, 0.3053], ["O", 0.7926, 0.4319, 0.15], ["O", 0.5251, 0.6693, 0.442], ["O", 0.6259, 0.593, 0.2485], ["O", 0.2224, 0.6609, 0.4941], ["O", 0.9368, 0.3931, 0.9669], ["Ti", 0.3385, 0.9842, 0.4521], ["Ba", 0.8528, 0.346, 0.4924], ["O", 0.3656, 0.1138, 0.3718], ["O", 0.4861, 0.4277, 0.7978], ["Ti", 0.8133, 0.6414, 0.5854], ["O", 0.0434, 0.8016, 0.4241], ["O", 0.7273, 0.8837, 0.7644], ["O", 0.641, 0.0246, 0.2733], ["O", 0.9181, 0.5428, 0.6102], ["Ti", 0.9022, 0.7782, 0.3864], ["Ti", 0.5781, 0.9948, 0.137], ["O", 0.8725, 0.6166, 0.0571], ["O", 0.6962, 0.0047, 0.0563], ["O", 0.4781, 0.0974, 0.0905], ["O", 0.0954, 0.6559, 0.9539], ["O", 0.1511, 0.0048, 0.0892], ["O", 0.1799, 0.7004, 0.279], ["O", 0.0208, 0.8029, 0.1255], ["O", 0.3252, 0.1596, 0.8829], ["O", 0.8124, 0.1362, 0.3828], ["O", 0.9168, 0.7422, 0.7882], ["Ba", 0.5627, 0.177, 0.4358], ["Ba", 0.1614, 0.4679, 0.3557], ["O", 0.6448, 0.4634, 0.014], ["O", 0.5772, 0.0206, 0.8566], ["O", 0.882, 0.645, 0.2976], ["O", 0.6816, 0.9946, 0.4999], ["Ba", 0.2993, 0.4613, 0.7104], ["O", 0.4197, 0.6892, 0.6399], ["Ba", 0.3647, 0.2502, 0.2083], ["Ba", 0.2926, 0.0382, 0.7084], ["Ti", 0.099, 0.1639, 0.1021], ["Ba", 0.249, 0.5028, 0.057], ["O", 0.7115, 0.6583, 0.6844], ["O", 0.8672, 0.7823, 0.5289], ["O", 0.3822, 0.4867, 0.517], ["O", 0.998, 0.2096, 0.5756], ["Ba", 0.006, 0.9374, 0.9136], ["O", 0.2002, 0.4059, 0.8762], ["O", 0.5869, 0.3149, 0.2148], ["Ti", 0.6503, 0.6497, 0.3822], ["Ti", 0.0348, 0.1779, 0.7101], ["O", 0.4344, 0.0161, 0.56]]}, "run_times": ["r²SCAN and HSE06 on the channel's crystal in our DFT code (8 atoms): 8 s on 16 vCPUs (Intel Xeon).", "melt, quench and vibrations of the glass with PET-MAD, 6 runs (100 atoms): 1,839 to 3,179 s each on 4 vCPUs (AMD EPYC).", "r²SCAN relaxation of the glass in our DFT code, 6 runs (100 atoms): 161 to 1,033 s each on 16 vCPUs (AMD EPYC, Intel Xeon).", "levels of the glass in our DFT code, once with HSE06 and twice with dielectric-dependent PBE0, 6 runs (100 atoms): 462 to 707 s each on 16 vCPUs (AMD EPYC, Intel Xeon).", "melt and quench of the insulator on the channel with PET-MAD, 10 runs (270 atoms): 607 to 2,764 s each on 16 vCPUs (AMD EPYC, Intel Xeon).", "r²SCAN relaxation of the stack in our DFT code, 10 runs (366 atoms): 213 to 989 s each on 16 vCPUs (AMD EPYC, Intel Xeon)."]}